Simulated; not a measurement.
{"formula": "Ca2ScAlSe5", "space_group": "Cmc2_1", "property": "piezoelectric response", "method": {"name": "r²SCAN, from the Berry phases and stresses of strained cells, the Born charges and the vibrations at Γ, at 0 K", "program": "dft", "known_error": "In our tests of r²SCAN on three crystals like wurtzite, d₃₃ was 2 to 20% from the measured one, and a soft crystal's coefficients, or those whose electrons' and atoms' parts largely cancel, can be much further off."}, "notes": ["The coefficients are the independent ones of one domain, in Voigt's notation, with x along a and y in the plane of a and b. e is for a held strain, and d for a free crystal. Both change sign in the inverted crystal.", "The remaining notes are on the crystal's structure and ground state.", "The gap in r²SCAN is typically 20 to 30% too narrow, by our tests."], "values": {"largest_longitudinal_e_C_per_m2": 0.85, "largest_longitudinal_d_pC_per_N": 21.5, "largest_shear_d_pC_per_N": 23.1, "size_of_hydrostatic_d_pC_per_N": 13.8, "largest_longitudinal_g_mV_m_per_N": 119, "largest_thickness_coupling_k2_percent": 7.4, "largest_shear_thickness_coupling_k2_percent": 4.2, "largest_clamped_film_e31f_C_per_m2": 0.43, "largest_harvesting_figure_GPa": 1.0, "e_C_per_m2": {"e15": 0.3, "e24": 0.13, "e31": 0.42, "e32": 0.17, "e33": 0.85}, "d_pC_per_N": {"d15": 9.8, "d24": 5.3, "d31": 2.1, "d32": -9.8, "d33": 21.5}, "elastic_constants_GPa": {"C11": 111, "C12": 26.0, "C13": 20.9, "C22": 74.2, "C23": 39.3, "C33": 55.6, "C44": 24.2, "C55": 30.2, "C66": 28.0}}, "structure": {"cell": {"a": 3.927, "b": 17.604, "c": 12.599}, "sites": [["Ca", "4a", 0, 0.1137, 0], ["Ca", "4a", 0, 0.1291, 0.351], ["Sc", "4a", 0, 0.2094, 0.6434], ["Al", "4a", 0, 0.4393, 0.2423], ["Se", "4a", 0, 0.0474, 0.6325], ["Se", "4a", 0, 0.2888, -0.0012], ["Se", "4a", 0, 0.309, 0.2967], ["Se", "4a", 0, 0.3573, 0.6699], ["Se", "4a", 0, 0.4977, 0.9044]], "relaxed_in": "r²SCAN", "starting_structure": "a calculated one from the Alexandria database"}, "ground_state": {"method": "r²SCAN", "program": "dft", "energy_above_hull_meV_per_atom": 34, "magnetic_order": "none"}, "notes_on_the_results": {"notes": ["The longitudinal e is largest in size along c, at +0.85 C/m². Of that, −0.03 comes from the electrons with the atoms held, and +0.88 from the atoms' shifts, to which the vibration at 68 cm⁻¹ (71% Se and 20% Ca, by kinetic energy) gives +0.55.", "A plate's most nearly longitudinal thickness vibration has a coupling k² of up to 7.4%, with the plate's normal along c. Along it, the static permittivity with the cell held is 18.4, and the stiffness against stretching is 56 GPa. A shear thickness vibration's k² is up to 4.2%, with the normal along (x, y, z) = (0.00, 0.57, 0.82). Its motion is along (x, y, z) = (0.00, 0.75, −0.66), with an e of 0.30 C/m² in size and a stiffness at zero field of 13.1 GPa. The static permittivity along that normal is 18.1.", "In a film that its substrate holds in the plane, the transverse coefficient e₃₁,f, which is the charge on its faces for a stretch in the plane, is up to 0.43 C/m² in size, with the film's normal along c. With that normal, e₃₁,f is −0.43 C/m² for a stretch along (x, y, z) = (0.00, 1.00, 0.00), against +0.10 for one across that. Of the −0.43, −0.07 comes from the electrons with the atoms held, and −0.36 from the atoms' shifts, to which the vibration at 68 cm⁻¹ (71% Se and 20% Ca, by kinetic energy) gives −0.48. The harvesting figure e₃₁,f²/ε is up to 1.0 GPa, with the normal along c, where the film's relative permittivity is 19.9.", "In size, the largest longitudinal d is 21.5 pC/N, along c. The largest voltage coefficient g of a plate with electrodes on its faces, which is d over the free crystal's permittivity, both along its normal, is 119 mV m/N, along c. The largest shear coefficient of any cut is 23.1 pC/N in size, with the field along (x, y, z) = (0.00, 0.61, 0.80), and the shear in a plane that contains the field. The hydrostatic coefficient, which is the polarisation that an equal pressure on all sides gives, is 13.8 pC/N in size. For a field along the polar axis, in whichever sense gives the larger result, the least of the three principal strain coefficients is −9.8 pC/N."]}, "run_times": {"this_property": ["r²SCAN DFPT Γ-point phonons, permittivity and Born charges with their ground state (18 atoms, 40 k-points, further k-points of its own for the field's response): 4.9 min on 16 vCPUs (Intel Xeon).", "r²SCAN single point with Berry-phase polarisation, 7 runs (18 atoms, 243 k-points): 27 to 58 s each on 16 vCPUs, summing to 4.8 min.", "Together these used 2.6 vCPU-hours."]}}